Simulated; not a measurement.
{"formula": "CaSnTeO6", "space_group": "P-31c", "property": "surface energy and band edges", "of": {"face": "(0 0 0 1)", "termination": "half a plane of Ca, with 3 O at 1.41 Å beneath it as cut"}, "method": {"name": "r²SCAN on a slab, with HSE06 for the band edges that are marked so", "program": "dft", "known_error": "In our tests on ten faces, ionisation energies were on average 0.4 eV off in HSE06 and 0.8 in r²SCAN, and up to 1.1 and 1.7 too low (MgO), and seven faces' affinities 0.3 and 0.4 eV off on average, and up to 0.9 and 1.2; the surface energy is untested."}, "notes": ["The band edges are the crystal's own, and leave out the face's states in the gap.", "The cut leaves half of one plane on each side, and a face that ends in a whole plane can have very different values.", "The cut breaks 12.4 Ca–O (2.40 Å) bonds per nm², for the two new faces together.", "The slab is bare and stoichiometric. A learned potential (PET-OMat) chose its cut and starting positions, from which r²SCAN relaxed it, with its middle held. A reconstruction may have been missed.", "The values leave out spin–orbit coupling.", "The remaining notes are on the crystal's structure and ground state.", "The gap in r²SCAN is typically 20 to 30% too narrow, by our tests."], "values": {"surface_energy_J_per_m2": 0.89, "ionisation_energy_eV": 5.89, "electron_affinity_eV": 2.41, "ionisation_energy_hse06_eV": 6.74, "electron_affinity_hse06_eV": 2.12, "gap_at_face_eV": 3.24, "filled_surface_states_above_valence_top_eV": 0.24, "tensile_surface_stress_averaged_over_directions_N_per_m": -1.4, "outer_atoms_move_out_from_slab_middle_A": {"Ca": -0.53}}, "structure": {"cell": {"a": 5.285, "c": 9.99}, "sites": [["Ca", "2b", 0, 0, 0], ["Sn", "2c", "1/3", "2/3", 0.25], ["Te", "2d", "2/3", "1/3", 0.25], ["O", "12i", 0.0191, 0.3767, 0.6413]], "relaxed_in": "r²SCAN", "starting_structure": "a calculated one from the Alexandria database", "slab": {"atoms": 108, "thickness_A": 30.0, "surface_cell": {"a": 5.29, "b": 9.15, "gamma": 90.0}}}, "ground_state": {"method": "r²SCAN", "program": "dft", "energy_above_hull_meV_per_atom": 0, "magnetic_order": "none"}, "run_times": {"this_property": ["The learned potential PET-OMat, first guess at the structure, which DFT may not use (18 atoms): 12 s on 4 vCPUs (AMD EPYC).", "The learned potential PET-OMat, screening and relaxations of candidate slabs, 4 runs (at most 128 atoms): from 1.8 min (1 face) to 8.4 min (13 faces) on 16 vCPUs, summing to 15 min.", "r²SCAN relaxation in a fixed cell, 6 runs (cell with vacuum): from 22 s (54 atoms, 8 k-points, 7 steps) to 2.6 min (108 atoms, 8 k-points, 5 steps) on 16 vCPUs, summing to 6.7 min.", "r²SCAN single point, 15 runs: from 7 s (36 atoms, 36 k-points) to 18 min (108 atoms, 44 k-points, cell with vacuum) on 16 vCPUs, summing to 39 min.", "r²SCAN single point, 3 runs (18 atoms): from 21 s (64 k-points) to 44 s (144 k-points) on 4 vCPUs (Intel Xeon), summing to 95 s.", "r²SCAN single point with band energies, 3 runs (bands at 22 k-points, cell with vacuum): from 66 s (90 atoms, 18 k-points) to 3.0 min (108 atoms, 8 k-points) on 16 vCPUs, summing to 5.8 min.", "r²SCAN single point with band energies, 2 runs (18 atoms, bands at 1 k-point): 9 s (32 k-points) and 9 s (48 k-points) on 4 vCPUs (Intel Xeon).", "HSE06 single point with band energies (18 atoms, 32 k-points, bands at 1 k-point): 27 s on 16 vCPUs (AMD EPYC).", "HSE06 single point, 3 runs (cell with vacuum): from 2.0 min (72 atoms, 3 k-points) to 4.3 min (72 atoms, 6 k-points) on 16 vCPUs (Intel Xeon), summing to 10 min.", "Together these used 21 vCPU-hours.", "These runs were for 5 cuts of its faces together."]}}